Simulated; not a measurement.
{"material": "amorphous Mo₄₇N₃₃Ti₂₀", "nominal_atomic_percent": {"Mo": 47.0, "N": 33.0, "Ti": 20.0}, "how_its_cells_were_made": "The learned potential PET-MAD-S 1.6 cooled 6 melts of about 100 atoms (starting temperature 3200 to 3500 K) at 75 to 230 K/ps, with its pressure corrected to DFT's, to 45% of their starting temperature, and then to 300 K in a few ps. VASP, in r²SCAN at one k-point, without spin, then relaxed each glass's atoms and volume at 0 K. Springs keep nitrogen atoms from pairing while a cell is hot, so a real melt might lose that nitrogen as gas. So fast a quench leaves more disorder than a real glass has, and the composition may really crystallise or unmix.", "cell": "Number 1 of 6. One cell's values scatter about the glass's.", "atoms_in_the_cell": {"Mo": 46, "N": 32, "Ti": 20}, "structure": {"method": "A learned potential's quench, relaxed in r²SCAN by VASP.", "cubic_cell_side_angstrom": 10.724, "positions_angstrom": {"Mo": [[10.31, 3.92, 2.1], [2.44, 10.09, 0.68], [0.79, 3.12, 8.13], [4.23, 6.26, 3.86], [4.46, 1.69, 6.21], [5.83, 1.28, 0.69], [2.14, 4.32, 0.23], [0.8, 1.04, 10.21], [2.23, 0.9, 8.0], [1.58, 9.17, 8.81], [8.69, 10.44, 5.27], [6.72, 8.21, 3.71], [8.84, 6.34, 2.81], [1.66, 7.2, 3.81], [3.44, 1.86, 10.28], [6.62, 7.66, 9.97], [9.48, 2.37, 6.32], [1.58, 9.76, 3.13], [4.99, 0.44, 8.68], [7.19, 1.06, 7.39], [10.36, 4.2, 10.23], [4.55, 3.75, 4.34], [7.37, 10.66, 2.64], [7.78, 7.22, 5.84], [7.29, 3.07, 2.35], [9.65, 9.77, 2.77], [1.51, 6.1, 9.1], [3.32, 3.58, 8.12], [3.13, 6.88, 1.18], [2.64, 7.5, 6.58], [9.69, 1.82, 3.78], [6.92, 3.52, 6.57], [4.69, 5.68, 6.49], [3.49, 9.83, 6.65], [6.23, 10.07, 5.67], [10.68, 7.47, 7.41], [8.56, 2.62, 9.14], [8.2, 8.27, 1.35], [5.89, 6.48, 1.75], [4.63, 4.31, 1.49], [1.64, 2.44, 5.29], [6.85, 1.87, 4.6], [3.98, 8.83, 9.43], [9.95, 0.34, 8.0], [5.55, 8.04, 7.3], [9.31, 6.78, 9.63]], "N": [[0.74, 2.82, 0.68], [2.24, 9.07, 5.06], [1.6, 8.01, 1.84], [6.79, 1.44, 9.5], [0.72, 6.76, 5.63], [9.45, 0.65, 9.96], [8.04, 5.32, 6.36], [4.41, 0.03, 5.02], [0.4, 7.74, 9.66], [3.36, 3.47, 6.02], [4.35, 10.63, 10.7], [3.61, 9.92, 2.47], [4.8, 7.43, 0.17], [0.85, 0.87, 4.03], [9.97, 9.42, 6.64], [8.49, 8.59, 9.95], [0.59, 1.4, 6.83], [0.2, 3.9, 6.24], [0.2, 5.67, 3.07], [3.1, 5.73, 7.85], [5.95, 1.46, 2.76], [6.18, 3.31, 0.69], [3.96, 3.91, 10.15], [0.42, 10.62, 1.39], [8.77, 3.18, 0.64], [2.85, 2.69, 3.43], [8.64, 4.85, 9.2], [7.35, 5.1, 2.32], [8.3, 3.3, 4.74], [6.16, 9.32, 8.87], [5.49, 4.44, 7.88], [5.76, 6.85, 5.19]], "Ti": [[6.89, 5.14, 4.34], [5.8, 3.15, 9.34], [7.58, 4.8, 0.25], [5.12, 9.23, 1.33], [1.42, 1.83, 2.27], [9.87, 4.82, 4.71], [9.96, 8.08, 4.93], [9.37, 1.35, 1.16], [2.04, 4.56, 3.06], [4.07, 1.04, 3.33], [1.85, 5.08, 6.21], [0.79, 10.42, 5.7], [0.34, 6.59, 1.19], [4.06, 8.95, 4.11], [7.05, 5.71, 8.22], [7.6, 10.41, 10.08], [10.29, 9.42, 10.6], [8.19, 8.93, 7.79], [9.65, 4.97, 7.51], [4.44, 5.87, 9.5]]}}, "density": {"method": "The volume that VASP's r²SCAN gave after the learned potential's quench.", "known_error": "Against 31 measured amorphous metals it was 3% high on average, and its root-mean-square error in a change was 9%.", "g_per_cm3": 7.84}, "resistivity": {"method": "Calculated by the Kubo–Greenwood formula, in r²SCAN without spin, by our plane-wave PAW DFT code, at 500 eV on a shifted 3×3×3 mesh. The formula's delta function is broadened to a half-width of 0.1 eV at 1/e of its height. The conductivity is averaged over the axes. The structure is VASP's relaxed one, with no thermal motion, so the temperature enters only by the Fermi function. Spin–orbit coupling, localisation beyond the cell, and a real sample's impurities, voids and surfaces are left out.", "known_error": "It narrowly missed our bar on 93 measured amorphous metals with under 40% of Mn, Fe and Co. It was about 10% low on average, and the root-mean-square error of the logarithm was 26% (32% among films), against 53% for one constant. By a split made afterwards, the 71 that are based on transition metals give 21% against 28%, with 83% of clearly different pairs in the right order, where our bar is 85%. All ten that measure over 300 µΩ cm came out at 0.4 to 0.7 of that. Only one of the 93 held nitrogen, and none was a boride or phosphide of an early transition metal.", "cautions": ["Some of these results are doubtful; see the notes after them."], "at_300_k_microohm_cm": 193.0, "at_other_broadenings_microohm_cm": {"0.05 eV": 217.0, "0.2 eV": 179.0, "0.4 eV": 172.0}, "notes_on_the_results": {"cautions": ["In this cell, the program found no broadening at which the conductivity is level at 300 K.", "Among the checked alloys that were calculated at 100 to 200 µΩ cm, one constant did as well as this method (22%), so a small difference from another such alloy may not be real."]}}, "density_of_states": {"method": "Our sums over the same levels, in r²SCAN without spin, by our plane-wave PAW DFT code, each broadened by exp(−x²/s²) with s = 0.15 eV, and counting both spins.", "known_error": "It wasn't checked against measurements. A measured Sommerfeld coefficient is larger than the bare one, by the electrons' coupling to vibrations and spins.", "at_the_fermi_level_per_ev_and_atom": 0.55}, "run_times": ["r²SCAN ground state and Kubo–Greenwood sums in our DFT code (98 atoms): 177 s on 16 vCPUs (AMD EPYC)."]}